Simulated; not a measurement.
{"formula": "Ta2Rh4Zn3", "space_group": "C2/m", "property": "plasma frequency and Fermi velocity", "method": {"name": "r²SCAN", "program": "The DFT code and BoltzTraP2 26.3.1", "known_error": "In our tests on 28 metals, its plasma frequencies missed the measured ones by 13% in the median and were mostly too high, most of all in the magnets Fe and FeSn, at 1.7 and 2.6 times the measured."}, "notes": ["BoltzTraP2 interpolated the bands from 1214 irreducible k-points. The sums over the Fermi surface are at 300 K, without spin–orbit coupling. The plasma frequency is Drude's, unscreened. All electrons are taken to have one mean free path λ, which isn't calculated. Correlations that make electrons heavier are left out."], "structure": {"cell": {"a": 8.134, "b": 3.991, "c": 8.177, "beta": 101.04}, "sites": [["Ta", "4i", 0.3274, 0, 0.7809], ["Rh", "4i", 0.0126, 0, 0.3294], ["Rh", "4i", 0.337, 0, 0.1099], ["Zn", "2a", 0, 0, 0], ["Zn", "4i", 0.3429, 0, 0.4436]], "relaxed_in": "r²SCAN", "starting_structure": "a calculated one from the Alexandria database"}, "values": {"plasma_frequency_eV": 3.76, "rms_fermi_velocity_1e5_m_per_s": 4.72, "resistivity_times_mean_free_path_1e-16_ohm_m2": 17.8, "lowest_plasma_frequency_eV": 2.75, "highest_plasma_frequency_eV": 4.83, "resistivity_times_mean_free_path_along_best_axis_1e-16_ohm_m2": 10.9, "resistivity_times_mean_free_path_along_worst_axis_1e-16_ohm_m2": 32.7}, "ground_state": {"method": "r²SCAN", "program": "dft", "energy_above_hull_meV_per_atom": 61, "magnetic_order": "none"}, "notes_on_the_results": {"notes": ["The plasma frequency is 4.83 eV at 9° from [10−1], 3.38 along b and 2.75 at 9° from [101], with a root mean square of 3.76. On their own k-mesh, these sums have 0.35 states per eV and atom at the Fermi level.", "The resistivity times λ is 10.9 × 10⁻¹⁶ Ω m² at 7° from [10−1], 21.5 along b and 32.7 at 7° from [101], with a harmonic mean of 17.8."]}, "run_times": {"this_property": ["r²SCAN single point with band energies, 5 runs (9 atoms, 320 k-points): from 9 s (bands at 164 k-points) to 25 s (bands at 1,214 k-points) on 16 vCPUs (AMD EPYC), summing to 80 s.", "BoltzTraP2, band interpolation and Boltzmann transport, 3 runs (9 atoms, 5 bands): from 5 s (164 irreducible k-points) to 13 s (1,214 irreducible k-points) on 4 vCPUs (AMD EPYC), summing to 24 s.", "Together these used 23 vCPU-minutes."]}}